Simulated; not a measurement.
{"formula": "Sr8SbP4", "space_group": "C2/m", "property": "plasma frequency and Fermi velocity", "method": {"name": "r²SCAN+rVV10", "program": "The DFT code and BoltzTraP2 26.3.1", "known_error": "In our tests on 28 metals, its plasma frequencies missed the measured ones by 13% in the median and were mostly too high, most of all in the magnets Fe and FeSn, at 1.7 and 2.6 times the measured."}, "notes": ["BoltzTraP2 interpolated the bands from 768 irreducible k-points. The sums over the Fermi surface are at 300 K, without spin–orbit coupling. The plasma frequency is Drude's, unscreened. All electrons are taken to have one mean free path λ, which isn't calculated. Correlations that make electrons heavier are left out.", "These are the figures of the magnetic order that is given, and can change much with that order."], "caution": "Some of these results are doubtful; see the notes after them.", "values": {"plasma_frequency_eV": 0.81, "rms_fermi_velocity_1e5_m_per_s": 3.03, "resistivity_times_mean_free_path_1e-16_ohm_m2": 238, "lowest_plasma_frequency_eV": 0.77, "highest_plasma_frequency_eV": 0.88, "resistivity_times_mean_free_path_along_best_axis_1e-16_ohm_m2": 191, "resistivity_times_mean_free_path_along_worst_axis_1e-16_ohm_m2": 276, "spin_polarisation_of_current_percent": 8}, "structure": {"cell": {"a": 15.273, "b": 8.958, "c": 10.704, "beta": 133.61}, "sites": [["Sr", "4i", 0.0061, 0, 0.6928], ["Sr", "4i", 0.473, 0, 0.6612], ["Sr", "8j", 0.2324, 0.2262, 0.1661], ["Sb", "2a", 0, 0, 0], ["P", "4h", 0, 0.2561, 0.5], ["P", "4i", 0.281, 0, 0.001]], "relaxed_in": "r²SCAN+rVV10", "starting_structure": "a calculated one from the Alexandria database"}, "ground_state": {"method": "r²SCAN+rVV10", "program": "dft", "energy_above_hull_meV_per_atom": 138, "magnetic_order": "ferromagnetic", "kind_of_order_is_decided_in_this_method": false}, "notes_on_the_results": {"notes": ["The plasma frequency is 0.88 eV at 5° from the normal to the ab plane and 0.77 across that direction, with a root mean square of 0.81.", "The resistivity times λ is 191 × 10⁻¹⁶ Ω m² at 4° from the normal to the ab plane, 266 at 4° from a and 276 along b, with a harmonic mean of 238.", "The mean plasma frequency is 0.59 eV for the majority spin and 0.55 eV for the minority spin, which add in squares. In these sums the two spins have 0.08 and 0.03 states per eV and atom, with root-mean-square velocities of 2.60 and 3.98 × 10⁵ m/s. With one relaxation time, the current's spin polarisation is 8%, in favour of the majority spin.", "In this method it has few carriers, whose number rests on a slight overlap of the bands, so these figures are only rough.", "The remaining notes are on the crystal's structure and ground state.", "The magnetic order is undecided, since no order with opposed spins was tried. DFT often gives a metal weak moments that the real one lacks, so this one's may not be real."]}, "run_times": {"this_property": ["r²SCAN+rVV10 single point with band energies, 7 runs (13 atoms, 192 k-points, spin-polarised): from 35 s (bands at 45 k-points) to 1.9 min (bands at 320 k-points) on 16 vCPUs, summing to 9.1 min.", "BoltzTraP2, band interpolation and Boltzmann transport, 4 runs (13 atoms, 3 bands): from 2 s (45 irreducible k-points) to 3 s (768 irreducible k-points) on 4 vCPUs (Intel Xeon), summing to 9 s.", "Together these used 2.4 vCPU-hours."]}}